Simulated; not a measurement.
{"formula": "La5Mg4Ga4", "space_group": "I4/m", "property": "relaxed structure and formation energy", "method": {"name": "r²SCAN", "program": "dft", "known_error": "On alloys and other crystals with few anions or none in our tests, it missed measured formation enthalpies by 0.05 eV per atom and volumes by 1.5% on average. Its competing phases and elements may have used any of our builds. Put on one zero, their energies agreed within 0.13 meV per atom in nine of ten, but about one magnetic run in fifty ended in another state."}, "notes": ["A learned potential took the relaxation's first steps, and DFT finished it. No distortion of lower symmetry was looked for, except any that an order of spins or orbitals brings, so the crystal may be unstable against one.", "The hull is built from a list of measured and predicted phases of these elements, in the same method. Most of those were relaxed by a learned potential and then loosely by DFT, which in a few left the potential's cell as it was.", "The states at the Fermi level are averaged over about 0.1 eV.", "A label such as La1 counts that element's sites, in the structure's order.", "The formation energy is relative to double hcp La, hcp Mg and α-Ga.", "Our list of phases has no other structure of this formula, so none was compared."], "caution": "Some of these results are doubtful; see the notes after them.", "structure": {"cell": {"a": 12.301, "c": 4.581}, "sites": [["La", "2a", 0, 0, 0], ["La", "8h", 0.2951, 0.3668, 0], ["Mg", "8h", 0.1042, 0.578, 0], ["Ga", "8h", 0.0551, 0.2584, 0]], "relaxed_in": "r²SCAN", "before_relaxation": {"source": "a calculated one from the Alexandria database", "space_group": "I4/m", "cell": {"a": 12.289, "c": 4.587}, "sites": [["La", "2a", 0, 0, 0], ["La", "8h", 0.2946, 0.367, 0], ["Mg", "8h", 0.1044, 0.5791, 0], ["Ga", "8h", 0.0551, 0.2555, 0]]}}, "values": {"formation_energy_eV_per_atom": -0.461, "energy_above_hull_meV_per_atom": 49, "cohesive_energy_eV_per_atom": 3.37, "band_gap_eV": 0.0, "states_at_fermi_level_per_eV_per_atom": 0.63, "unenhanced_sommerfeld_coefficient_mJ_per_K2_per_mol_of_atoms": 1.48, "density_g_per_cm3": 5.13, "volume_Å3_per_atom": 26.66, "magnetic_order": "ferromagnetic", "kind_of_order_is_decided_in_this_method": true, "net_moment_μB_per_formula_unit": 2.26, "dimensions_of_bonding": 3, "is_polar": false, "nearest_neighbours_Å": {"Mg–Ga": 2.81, "La–Ga": 3.24}, "neighbours": {"La1": "4 Ga at 3.25 Å and 8 La at 3.78 Å [distorted cuboctahedron]", "La2": "5 Ga (1 at 3.24 and 4 at 3.32 Å), 4 Mg (1 at 3.50, 2 at 3.54 and 1 at 3.59 Å) and 4 La (2 at 3.78 and 2 at 3.84 Å)", "Mg": "3 Ga (1 at 2.81 and 2 at 2.86 Å), 5 Mg (1 at 3.20 and 4 at 3.22 Å) and 4 La (1 at 3.50, 2 at 3.54 and 1 at 3.59 Å)", "Ga": "3 Mg (1 at 2.81 and 2 at 2.86 Å) and 6 La (1 at 3.24, 1 at 3.25 and 4 at 3.32 Å)"}, "lowest_mixture_of_other_formulas": [{"formula": "LaMgGa", "space_group": "P-62m", "share_of_atoms": 0.725, "formation_energy_eV_per_atom": -0.548, "structure_is_from": "the Materials Project"}, {"formula": "La5Ga3", "space_group": "P4/ncc", "share_of_atoms": 0.176, "formation_energy_eV_per_atom": -0.557, "structure_is_from": "the Materials Project"}, {"formula": "LaMg2", "space_group": "Fd-3m", "share_of_atoms": 0.099, "formation_energy_eV_per_atom": -0.15, "structure_is_from": "the Materials Project"}], "energy_above_that_mixture_meV_per_atom": 49}, "notes_on_the_results": {"notes": ["In a separate calculation of its elastic constants at 0 K, a strain lowered the structure's energy, so it came out mechanically unstable. These values are for it undistorted.", "DFT often gives a metal weak moments that the real one lacks, so this one's may not be real."]}, "run_times": {"relaxation_and_ground_state": ["The learned potential PET-MAD, first guess at the structure, which DFT may not use (13 atoms): 11 s on 4 vCPUs (Intel Xeon).", "r²SCAN single point, 3 runs (13 atoms): from 17 s (96 k-points, light settings) to 34 s (96 k-points, spin-polarised, light settings) on 4 vCPUs (AMD EPYC), summing to 76 s.", "r²SCAN single point, 8 runs (spin-polarised): from 17 s (13 atoms, 192 k-points, light settings) to 4.9 min (52 atoms, 48 k-points, light settings) on 16 vCPUs (AMD EPYC), summing to 9.9 min.", "r²SCAN relaxation, 3 runs (13 atoms, spin-polarised): from 27 s (135 k-points, 5 steps) to 50 s (320 k-points, 3 steps) on 16 vCPUs (AMD EPYC), summing to 2.0 min.", "r²SCAN single point (26 atoms, 150 k-points, spin-polarised): 13 min on 16 vCPUs (AMD EPYC).", "r²SCAN single point with band energies (13 atoms, 320 k-points, bands at 101 k-points, spin-polarised): 47 s on 16 vCPUs (AMD EPYC).", "Together these used 7.1 vCPU-hours."]}}